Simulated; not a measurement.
{"formula": "BaPt2GeSi", "space_group": "P4/nmm", "property": "Bader charges", "method": {"name": "r²SCAN, with Bader's analysis of the density", "program": "our DFT code", "known_error": "In our tests on over 100 crystals, our DFT code's and VASP's mean charges of an element differed by 0.01 e in the median, and by about 0.3 e at most, in perchlorates, where our DFT code's match a calculation with all the electrons."}, "notes": ["Sites are numbered by element in the order of the structure's list, and are given only where an element's atoms differ by 0.05 e or more.", "A Bader charge is not an oxidation state: in a salt it's usually smaller, and in an alloy it also counts how the atoms share the space.", "Our own script averages the atoms' charges, and gives any maximum of the density on a bond between two like atoms of a non-metal or metalloid to those atoms.", "Electrons between the atoms, as in an electride, count as an atom's unless the density has a maximum there.", "The values leave out spin–orbit coupling."], "structure": {"origin_choice": 2, "cell": {"a": 4.487, "c": 10.011}, "sites": [["Ba", "2c", 0.25, 0.25, 0.2534], ["Pt", "2a", 0.75, 0.25, 0], ["Pt", "2c", 0.25, 0.25, 0.6327], ["Ge", "2b", 0.75, 0.25, 0.5], ["Si", "2c", 0.25, 0.25, 0.8848]], "relaxed_in": "r²SCAN", "starting_structure": "a calculated one from the Open Quantum Materials Database"}, "values": {"mean_charges_e": {"Ba": 1.28, "Pt": -1.12, "Ge": 0.25, "Si": 0.71}, "charges_of_unlike_sites_e": {"Pt1": -1.08, "Pt2": -1.15}, "mean_basin_volumes_Å3": {"Ba": 22.6, "Pt": 23.8, "Ge": 16.7, "Si": 13.9}}, "ground_state": {"method": "r²SCAN", "program": "our DFT code", "energy_above_hull_meV_per_atom": 102, "magnetic_order": "none"}, "run_times": {"this_property": ["Our DFT code, r²SCAN single point with Bader charges (10 atoms, 432 k-points): 22 s on 4 vCPUs (AMD EPYC)."]}}